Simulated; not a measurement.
{"material": "amorphous SiO₂/largely crystalline HfO₂ with an oxide layer of B", "family": "dipole layers between amorphous silica and largely crystalline hafnia", "design": {"dopant": "B", "codopant": null, "share": 50}, "added_cations_1e14_per_cm2": {"B": 7.26}, "method": "Learned potentials made this structure. NEP89 quenched the two films, and PET-MAD relaxed them, and then, with every mass set to 25 u, melted the middle of the stack at 5000 K, held it at 3200 K for 4.5 ps, cooled it to 1400 K in 9 ps and then to 100 K, and relaxed it. r²SCAN at 500 eV (PAW, Γ point, dipole correction) then relaxed it for up to 12 steps, towards 0.12 eV/Å. Atoms tagged 0 stayed where the potentials put them, and those tagged 2 moved as one body. A threshold shift is the vacuum step of a blank, which is the same stack with a layer of HfO₂, less this stack's.", "check_against_measurements": "This method missed its check: for six elements, differences between mean shifts were 0.32 V off, where 0.25 was allowed and predicting no change gives 0.44. That supports a large change's direction, and not its size. The other quantities are unchecked. No measured shift was compared for B.", "limits": "There is no silicon channel, gate metal or fixed charge, and the layer was put at the interface by hand. The potentials have no explicit long-range electrostatics. PET-MAD's energies favour large dipoles more than r²SCAN's do, so it probably exaggerates differences between layers. The slab's free faces can set its gap.", "note": "This is one small glass. Its step scatters by about 0.8 V from glass to glass, so only the mean of many is a prediction. A state's shares are as the DFT code divides it among the atoms, and another division would give other shares.", "caution": "Some of these results are doubtful; see the notes after them.", "zero_of_the_shifts": "The blank only adds HfO₂ to HfO₂, which should shift nothing, yet its vacuum step lies 0.26 ± 0.05 V from that of the stack with no layer, for an unknown cause. So the zero of these shifts is unsure by about that much, and those from the blank were mostly more negative than the measured ones. This layer's mean shift is negative from the blank and positive from the stack with no layer, so the calculation doesn't show which way it moves a threshold.", "threshold_shift_of_all_cells_V": {"mean": -0.07, "standard_error": 0.08, "cells": 127, "mean_from_the_stack_with_no_layer": 0.189}, "r2SCAN": {"vacuum_step_hafnia_less_silica_eV": -1.212, "slab_gap_eV": 4.399, "highest_filled_state_shares": {"O": 0.95, "Si": 0.0, "Hf": 0.05, "B": 0.0}, "lowest_empty_state_shares": {"O": 0.38, "Si": 0.0, "Hf": 0.61, "B": 0.01}, "threshold_shift_V": -0.359, "largest_force_left_eV_per_angstrom": 0.109, "dopants": {"B": {"effective_coordination_number": 2.81, "oxygen_bond_angstrom": 1.357, "share_of_its_oxygens_on_Si": 0.1, "share_of_its_oxygens_on_Hf": 0.9}}, "Si_O_Si_bridges": 45, "oxygens_on_one_Si": 6, "O_O_bonds": 0}, "structure_from_the_learned_potentials": {"cell_angstrom": [10.5, 10.5, 29.0], "elements": "O Si Si O O Si Si O O Si O O O O O O Si Si O O O O O Si O O O O O Si O O Si Si Si O O O O O Si O Si O O Si O Si O O O O O O Si Si Si O Si O Si O O O O O Si Si Si O O O O O O O Hf O O Hf Hf O Hf O Hf O O Hf O O O Hf O O Hf O Hf O O Hf O O O O Hf O O O Hf Hf O O O Hf O Hf O Hf O O O Hf O Hf O Hf O O O Hf O O Hf O O Hf O Hf O O O Hf O O O O B O O O B O B O B O B O O B B O O B", "tags": "01110110100100100000110011110000010110001101001101000110001101001101100012212112121121211212222111121122221221122221211121122112121112212211212211111111111111111111", "positions_angstrom": [[3.617, 1.126, 7.573], [0.954, 8.216, 14.03], [7.966, 0.611, 11.458], [7.296, 0.568, 9.946], [2.63, 7.328, 5.747], [7.003, 5.957, 11.823], [2.098, 1.535, 11.392], [6.095, 4.151, 5.984], [7.655, 7.09, 12.807], [1.507, 3.139, 6.37], [9.418, 0.23, 6.201], [1.817, 8.136, 10.17], [2.141, 4.634, 6.13], [0.182, 6.115, 6.193], [5.961, 3.043, 10.473], [10.441, 2.784, 6.037], [6.279, 2.517, 6.174], [1.749, 6.162, 6.523], [7.219, 9.412, 7.052], [8.988, 1.961, 8.124], [1.814, 10.44, 11.384], [10.439, 7.662, 17.235], [2.459, 2.173, 5.473], [8.832, 9.543, 7.153], [6.666, 4.54, 12.538], [4.095, 8.758, 11.044], [9.519, 7.691, 11.06], [2.197, 4.591, 12.41], [9.32, 8.074, 6.757], [2.61, 7.685, 8.842], [4.846, 8.746, 6.514], [6.202, 2.205, 7.773], [6.778, 5.261, 6.974], [8.775, 8.214, 12.405], [9.443, 6.507, 7.129], [9.429, 1.038, 10.797], [7.3, 1.795, 12.362], [1.699, 2.822, 7.964], [9.465, 6.393, 8.76], [7.808, 2.2, 5.722], [0.767, 4.118, 11.825], [5.704, 6.642, 11.149], [3.26, 8.761, 6.29], [0.176, 5.237, 10.828], [5.09, 1.649, 5.457], [9.194, 1.832, 6.499], [3.046, 1.666, 10.083], [2.479, 8.969, 11.398], [9.324, 9.931, 8.652], [8.092, 5.543, 10.719], [3.969, 6.852, 9.156], [2.619, 8.9, 7.768], [6.53, 4.688, 8.474], [2.033, 8.358, 12.828], [6.235, 3.032, 12.08], [3.077, 2.262, 8.6], [6.088, 8.315, 7.42], [6.265, 6.781, 6.929], [9.5, 6.225, 10.336], [0.994, 9.302, 15.208], [3.602, 1.123, 5.943], [2.693, 1.886, 12.841], [8.343, 5.433, 6.63], [1.749, 6.509, 8.13], [8.067, 9.685, 12.235], [10.207, 3.912, 13.09], [5.746, 3.326, 8.851], [8.808, 0.827, 9.285], [4.98, 7.678, 10.156], [5.972, 8.356, 9.052], [3.092, 10.142, 5.44], [4.138, 3.494, 8.701], [0.941, 2.664, 11.114], [0.337, 7.909, 21.537], [0.385, 9.66, 23.491], [1.698, 4.676, 17.754], [1.751, 9.658, 22.016], [3.333, 5.443, 14.874], [8.869, 6.068, 16.297], [7.0, 2.651, 22.035], [1.618, 6.765, 18.173], [5.589, 0.906, 21.546], [5.327, 1.4, 14.886], [4.517, 5.031, 17.818], [9.592, 4.402, 23.127], [1.618, 5.978, 19.953], [8.444, 9.656, 23.557], [0.386, 4.256, 19.44], [3.98, 2.82, 15.703], [8.111, 4.401, 21.748], [3.807, 0.228, 16.05], [7.0, 6.152, 22.035], [3.187, 9.656, 23.551], [8.446, 6.156, 23.557], [1.751, 2.657, 22.014], [6.713, 9.596, 19.879], [5.508, 8.06, 19.408], [4.218, 9.952, 19.37], [7.241, 4.167, 17.825], [7.003, 9.653, 22.03], [10.373, 0.043, 17.919], [4.551, 2.588, 18.798], [5.63, 2.652, 23.507], [5.584, 4.401, 21.548], [1.75, 6.158, 22.016], [2.866, 7.908, 21.732], [5.077, 8.092, 14.723], [8.114, 7.903, 21.743], [9.59, 7.904, 23.126], [5.914, 4.315, 19.25], [6.39, 6.219, 19.844], [5.586, 7.897, 21.548], [8.445, 2.651, 23.56], [9.592, 0.905, 23.126], [5.631, 6.15, 23.507], [3.042, 3.556, 13.857], [0.334, 4.407, 21.535], [5.756, 0.934, 19.388], [6.395, 0.474, 17.543], [9.121, 0.766, 15.291], [0.387, 2.657, 23.492], [4.891, 6.628, 16.072], [6.812, 2.575, 19.95], [4.333, 4.405, 23.129], [5.629, 9.654, 23.498], [3.315, 3.478, 17.521], [6.166, 5.336, 15.35], [2.868, 0.906, 21.73], [9.85, 2.614, 19.115], [4.333, 7.904, 23.129], [3.138, 7.992, 18.919], [7.208, 2.313, 15.326], [0.622, 1.124, 19.353], [2.864, 4.41, 21.733], [0.386, 6.156, 23.493], [9.84, 9.66, 16.341], [0.339, 0.911, 21.535], [4.334, 0.904, 23.127], [9.956, 5.763, 18.414], [1.795, 2.756, 19.836], [8.117, 0.904, 21.74], [7.719, 4.47, 16.02], [3.188, 2.657, 23.543], [3.188, 6.159, 23.548], [4.979, 10.33, 13.676], [1.253, 3.339, 14.834], [9.644, 6.499, 17.297], [6.334, 10.061, 15.423], [7.972, 9.216, 16.9], [5.098, 2.731, 13.254], [2.924, 0.757, 16.755], [2.18, 1.44, 17.534], [3.01, 9.3, 19.348], [1.84, 9.846, 19.791], [2.381, 6.348, 15.249], [5.655, 7.698, 17.509], [6.918, 10.014, 16.72], [2.757, 6.989, 16.436], [9.335, 3.18, 15.15], [5.419, 9.366, 14.535], [0.012, 3.472, 14.345], [9.877, 8.284, 13.582], [1.253, 6.69, 14.588], [8.559, 1.956, 15.224]]}, "structure_after_r2SCAN": {"cell_angstrom": [10.5, 10.5, 29.0], "elements": "O Si Si O O Si Si O O Si O O O O O O Si Si O O O O O Si O O O O O Si O O Si Si Si O O O O O Si O Si O O Si O Si O O O O O O Si Si Si O Si O Si O O O O O Si Si Si O O O O O O O Hf O O Hf Hf O Hf O Hf O O Hf O O O Hf O O Hf O Hf O O Hf O O O O Hf O O O Hf Hf O O O Hf O Hf O Hf O O O Hf O Hf O Hf O O O Hf O O Hf O O Hf O Hf O O O Hf O O O O B O O O B O B O B O B O O B B O O B", "tags": "01110110100100100000110011110000010110001101001101000110001101001101100012212112121121211212222111121122221221122221211121122112121112212211212211111111111111111111", "positions_angstrom": [[3.617, 1.126, 7.573], [1.06, 8.242, 13.967], [8.038, 0.633, 11.461], [7.333, 0.574, 9.969], [2.63, 7.328, 5.747], [7.083, 5.991, 11.802], [2.144, 1.553, 11.386], [6.095, 4.151, 5.984], [7.733, 7.123, 12.789], [1.507, 3.139, 6.37], [9.418, 0.23, 6.201], [1.818, 8.176, 10.146], [2.141, 4.634, 6.13], [0.182, 6.115, 6.193], [5.995, 3.049, 10.46], [10.441, 2.784, 6.037], [6.279, 2.517, 6.174], [1.749, 6.162, 6.523], [7.219, 9.412, 7.052], [8.988, 1.961, 8.124], [1.836, 10.459, 11.41], [10.625, 7.886, 17.024], [2.459, 2.173, 5.473], [8.832, 9.543, 7.153], [6.776, 4.562, 12.5], [4.122, 8.767, 11.012], [9.608, 7.718, 11.064], [2.395, 4.607, 12.274], [9.32, 8.074, 6.757], [2.61, 7.685, 8.842], [4.846, 8.746, 6.514], [6.202, 2.205, 7.773], [6.778, 5.261, 6.974], [8.859, 8.243, 12.403], [9.443, 6.507, 7.129], [9.487, 1.052, 10.775], [7.398, 1.84, 12.345], [1.699, 2.822, 7.964], [9.465, 6.393, 8.76], [7.808, 2.2, 5.722], [0.933, 4.185, 11.742], [5.768, 6.648, 11.124], [3.26, 8.761, 6.29], [0.319, 5.304, 10.756], [5.09, 1.649, 5.457], [9.194, 1.832, 6.499], [3.079, 1.633, 10.065], [2.516, 8.997, 11.358], [9.324, 9.931, 8.652], [8.201, 5.564, 10.739], [3.969, 6.852, 9.156], [2.619, 8.9, 7.768], [6.53, 4.688, 8.474], [2.115, 8.318, 12.756], [6.326, 3.061, 12.047], [3.077, 2.262, 8.6], [6.088, 8.315, 7.42], [6.265, 6.781, 6.929], [9.595, 6.257, 10.329], [1.194, 9.416, 15.048], [3.602, 1.123, 5.943], [2.761, 1.927, 12.814], [8.343, 5.433, 6.63], [1.749, 6.509, 8.13], [8.153, 9.712, 12.239], [10.403, 4.058, 13.034], [5.746, 3.326, 8.851], [8.829, 0.83, 9.282], [4.994, 7.669, 10.148], [5.972, 8.356, 9.052], [3.092, 10.142, 5.44], [4.138, 3.494, 8.701], [1.009, 2.7, 11.079], [0.732, 8.146, 21.199], [0.78, 9.897, 23.154], [1.903, 4.967, 17.444], [2.146, 9.895, 21.679], [3.497, 5.525, 14.693], [9.089, 6.27, 16.076], [7.395, 2.888, 21.698], [1.871, 7.046, 17.906], [5.984, 1.143, 21.209], [5.548, 1.475, 14.868], [4.722, 5.198, 17.628], [9.987, 4.64, 22.79], [1.976, 6.194, 19.637], [8.839, 9.893, 23.22], [0.652, 4.517, 19.121], [4.153, 2.879, 15.661], [8.506, 4.638, 21.411], [4.03, 0.25, 15.928], [7.395, 6.39, 21.697], [3.582, 9.893, 23.214], [8.841, 6.393, 23.219], [2.146, 2.894, 21.677], [7.095, 9.84, 19.52], [5.886, 8.289, 19.08], [4.592, 10.15, 19.104], [7.5, 4.37, 17.523], [7.398, 9.89, 21.693], [10.586, 0.234, 17.709], [4.863, 2.764, 18.611], [6.025, 2.889, 23.17], [5.98, 4.638, 21.211], [2.145, 6.395, 21.679], [3.261, 8.146, 21.395], [5.223, 8.217, 14.416], [8.51, 8.14, 21.406], [9.985, 8.142, 22.789], [6.203, 4.539, 18.962], [6.757, 6.444, 19.513], [5.981, 8.134, 21.211], [8.84, 2.888, 23.223], [9.987, 1.142, 22.788], [6.026, 6.387, 23.17], [3.221, 3.605, 13.767], [0.73, 4.644, 21.198], [6.115, 1.17, 19.073], [6.545, 0.712, 17.101], [9.319, 0.935, 15.072], [0.782, 2.895, 23.155], [5.088, 6.8, 15.813], [7.182, 2.796, 19.616], [4.728, 4.643, 22.792], [6.024, 9.891, 23.16], [3.472, 3.639, 17.472], [6.348, 5.509, 15.096], [3.264, 1.143, 21.393], [10.182, 2.83, 18.871], [4.728, 8.142, 22.792], [3.459, 8.225, 18.588], [7.42, 2.493, 15.129], [0.954, 1.348, 19.027], [3.259, 4.647, 21.396], [0.781, 6.393, 23.156], [10.037, 9.847, 16.14], [0.734, 1.148, 21.198], [4.73, 1.142, 22.79], [10.139, 6.008, 18.229], [2.189, 3.055, 19.39], [8.512, 1.141, 21.403], [7.94, 4.686, 15.73], [3.583, 2.894, 23.206], [3.583, 6.396, 23.211], [5.111, 10.523, 13.519], [1.452, 3.442, 14.773], [9.843, 6.72, 17.09], [6.602, 10.092, 15.114], [8.184, 9.414, 16.736], [5.197, 2.79, 13.215], [3.153, 0.904, 16.528], [2.377, 1.581, 17.28], [3.375, 9.52, 19.039], [2.207, 10.086, 19.47], [2.556, 6.424, 15.082], [5.93, 7.883, 17.186], [7.128, 10.152, 16.417], [2.995, 7.176, 16.182], [9.557, 3.334, 15.077], [5.583, 9.493, 14.27], [0.226, 3.606, 14.28], [9.961, 8.327, 13.586], [1.352, 6.716, 14.527], [8.758, 2.132, 15.069]]}, "notes_on_the_results": {"known_limit": "The melt's height was fixed by an assumed volume for each oxide, mostly near its crystal's, so the added thickness largely repeats that input, and says little about which volumes suit a glass. Also, the blank's own HfO₂ opens about two Si–O–Si bridges a cell, and leaves about four more oxygens on one Si, so a gain in bridges against the blank needn't mean that a layer makes any. "}, "run_times": ["melt and quench of 2 cells with the learned potential PET-MAD, 64 runs (164 atoms): 2,351 to 4,803 s each on 4 vCPUs (AMD EPYC, Intel Xeon).", "r²SCAN relaxation, 128 runs (164 atoms): 96 to 655 s each on 16 vCPUs (AMD EPYC, Intel Xeon).", "HSE06 single point, 4 runs (164 atoms): 414 to 902 s each on 16 vCPUs (AMD EPYC, Intel Xeon)."]}